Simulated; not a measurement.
{"formula": "HfO2", "crystal": "monoclinic HfO2", "space_group": "P2_1/c", "property": "how much a point defect lowers the lattice thermal conductivity", "of": {"defect": "As between the atoms", "charge": 3, "unpaired_electrons": 0, "masses_amu": {"As": 74.9}, "1e20_per_cm3_as_percent_of_the_atoms": 0.11}, "series": ["Defects between the atoms in monoclinic HfO2, at a charge of +3, as scatterers of heat", "As between the atoms in monoclinic HfO2, at each charge, as a scatterer of heat", "As between the atoms in different crystals, at a charge of +3, as a scatterer of heat"], "method": {"programs": "VASP 6.6.1 for the forces, phono3py 4.13 for three-phonon scattering and the Boltzmann equation, FourPhonon 1.3 for four-phonon scattering, and our own scripts for the sum over the three lowest branches, isotope scattering (by Tamura's formula), relaxations, force constants and T-matrix", "steps": ["The defect's spin and starting structure were taken from a separate search of ours in VASP, among several structures. By that search's energies in r²SCAN, set against HSE06's band edges, this is its stable charge for Fermi levels from 1.01 to 2.89 eV above the valence-band top, in a gap of 5.68 eV.", "It was relaxed in r²SCAN in supercells of 72 and 144 sites, and from r²SCAN's structure in HSE06 and in PBEsol in 72, each at that method's own lattice constants, in a uniform background charge. Its distances and stretching constants are given for the large supercell in r²SCAN, and for the small one in the other two.", "In each of those, force constants were calculated for the guest and its first neighbours, and for any far-moved or spin-bearing atoms and their neighbours, by moves of ±0.02 Å, with symmetry used for equivalent atoms. In r²SCAN's small supercell that was done for the nearest 19 atoms, out to about the second neighbours, and every method takes the outer ones' part from there. In r²SCAN's large supercell it was also done for 4 atoms at the ends of the bonds beyond those that the strain weakens most, and every method takes their part from there. HSE06 and PBEsol take the change from the small supercell to the large one from r²SCAN. Further out, to about 9 Å, the change in the force constants comes from the defect's strain and the pure crystal's third-order constants.", "Each phonon's rate of scattering is the T-matrix's, which holds to all orders for one defect in an endless crystal (after Mingo and others, 2010). It's averaged over the defect's orientations, multiplied by the concentration, and added to the phonon's other rates. A rate that is given for a frequency is a weighted mean over the phonons within about 12% of it, each scaled to it as the fourth power (or within about 20% and as the square, for the pure crystal's). So near a sharp resonance it can be far from the rate at that very frequency. Mass and bonds interfere, so their separate parts don't add up to the whole. A resonance here is a frequency at which one scattering channel's phase shift rises through an odd multiple of π/2, where that channel scatters as strongly as it can. It may be sharp or very broad, and is counted only if the shift goes on by at least 0.1π before it falls back. The shifts are found with the crystal's spectrum smoothed over about 0.2% of its highest frequency, so a resonance that needs a sharper feature of that spectrum, such as a flat band's edge, isn't counted. In 200 tests on coarser grids of frequencies and wavevectors, 96% gave the same result within 3%. In the others the lowest resonance moved by up to 60%, or was found on only one grid.", "The pure crystal was relaxed in each method, at 0 K and with no thermal expansion. HSE06's was relaxed in r²SCAN with the hybrid's change in the forces and stress added, as found in a supercell of 72 atoms.", "Its harmonic force constants come from moving each atom by ±0.02 Å, in r²SCAN in a supercell of 144 atoms. HSE06's and PBEsol's are those, plus the method's own difference from r²SCAN in 72 atoms. Each supercell has one k-point, away from Γ, and a cutoff of 420 eV. The dipoles' long-range part has VASP's Born charges in PBEsol, and the electronic permittivity in r²SCAN from our DFT code. It's multiplied by 1.03 in HSE06 and 0.92 in PBEsol, as fitted to their distant force constants.", "Its third- and fourth-order constants were fitted to the forces in small, randomly shaken supercells, in r²SCAN and in PBEsol. HSE06 has no fit of its own. It takes r²SCAN's, with the third order multiplied by 1.02, the ratio of the two methods' cubic forces in one shaken supercell.", "The conductivity is the lattice's alone, with three-phonon, four-phonon and natural isotope scattering, and is a mean over directions unless one is named. Relaxation times were summed over a mesh of 2,197 wavevectors, except in the three lowest branches, which our own script summed over 6,000 distinct ones that crowd towards Γ. There the three- and four-phonon rates are interpolated, with the three-phonon ones near Γ calculated on meshes two and four times as fine. For longer waves than were calculated, both are taken to fall as the square of the frequency. What the full solution of the Boltzmann equation adds to the relaxation times' result was taken from a mesh of 125 wavevectors, and the tunnelling between branches was added."], "known_error": "This method missed our pass mark against measurements at 300 K. For 11 impurities that give few free carriers, r²SCAN's added thermal resistivity is typically off by a factor of 1.6, either way, where the mark was 1.5. The worst three are off by 2.5 to 3, and the conductivity itself typically by 22%. Of 21 pairs of their samples that differ clearly, 15 are in the right order. A twelfth impurity gave no result. No oxide or interstitial is in that check. It's much worse for dopants that give free carriers. For five in Si, 3C-SiC and GaN, the measured added resistivity is typically four times r²SCAN's, and can be far more, probably because the carriers' own scattering is left out. So these values aren't those of a crystal with that many free carriers. The change in the force constants is cut off beyond the nearest atoms, in every method alike. Against r²SCAN's own forces for a frozen sound wave, on ten dopants, that put the bonds' part of the scattering off by about 10% in the middle of the acoustic band, and by a typical factor of 1.5 (2.7 at worst) at the lowest frequencies tested, either way. Against published calculations of 12 defects, r²SCAN's added resistivity is within 40% for nine. For three shallow dopants it's about two to four times smaller than theirs, which we haven't explained."}, "results": {"r²SCAN": {"mean_conductivity_at_300_K_without_free_carriers_W_per_m_K": {"pure": 13.1, "1e17 per cm³": 13.1, "1e18 per cm³": 13.0, "1e19 per cm³": 12.5, "1e20 per cm³": 9.72, "1e21 per cm³": 4.94}, "defects_per_cm3_that_lower_it_by": {"a tenth": 2.7e+19, "half": 4.4e+20}, "with_1e20_defects_per_cm3": {"fall_at_300_K_percent": 26, "added_thermal_resistivity_at_300_K_m_K_per_kW": 26, "conductivity_at_300_K_with_part_of_the_scattering_W_per_m_K": {"the change of the bonds alone, as if the guest had no mass": 9.76}, "other_conductivities_W_per_m_K": {"along a, at 300 K": {"pure": 13.1, "with_defects": 9.78}, "along b, at 300 K": {"pure": 14.9, "with_defects": 10.9}, "across a and b, at 300 K": {"pure": 11.2, "with_defects": 8.47}, "at 200 K": {"pure": 21.7, "with_defects": 13.8}, "at 400 K": {"pure": 9.51, "with_defects": 7.66}, "at 600 K": {"pure": 6.32, "with_defects": 5.51}, "with boundaries that limit free paths to 20 nm, at 300 K": {"pure": 5.41, "with_defects": 4.22}, "with boundaries that limit free paths to 100 nm, at 300 K": {"pure": 8.42, "with_defects": 6.11}, "with boundaries that limit free paths to 1000 nm, at 300 K": {"pure": 11.4, "with_defects": 8.19}}, "below_which_half_of_the_heat_is_carried_by_relaxation_times_at_300_K": {"frequency_THz": {"pure": 2.3}, "free_path_nm": {"pure": 41}}, "mean_scattering_rates_of_phonons_at_300_K_per_ns": {"1.5 THz": {"by_the_defects": 7.1, "by_their_bonds_alone": 6.8, "in_the_pure_crystal": 40}, "2 THz": {"by_the_defects": 27, "by_their_bonds_alone": 26, "in_the_pure_crystal": 61}, "3 THz": {"by_the_defects": 120, "by_their_bonds_alone": 110, "in_the_pure_crystal": 120}, "4 THz": {"by_the_defects": 140, "by_their_bonds_alone": 150, "in_the_pure_crystal": 180}, "6 THz": {"by_the_defects": 160, "by_their_bonds_alone": 170, "in_the_pure_crystal": 330}, "8 THz": {"by_the_defects": 190, "by_their_bonds_alone": 200, "in_the_pure_crystal": 670}}}, "lowest_resonance": {"frequency_THz": 3.0}, "the_guest's_neighbours": [{"to": "1 O", "distance_Å": 1.74, "stretching_constant_eV_per_Å2": 22.7}, {"to": "1 O", "distance_Å": 1.78, "stretching_constant_eV_per_Å2": 18.1}, {"to": "1 O", "distance_Å": 1.78, "stretching_constant_eV_per_Å2": 16.6}, {"to": "1 O", "distance_Å": 2.45, "stretching_constant_eV_per_Å2": -0.6}, {"to": "1 Hf", "distance_Å": 2.48, "stretching_constant_eV_per_Å2": 16.9}], "principal_stiffnesses_against_moving_that_atom_alone_eV_per_Å2": {"As": [26.6, 33.4, 45.4]}}, "HSE06": {"mean_conductivity_at_300_K_without_free_carriers_W_per_m_K": {"pure": 13.0, "1e17 per cm³": 13.0, "1e18 per cm³": 13.0, "1e19 per cm³": 12.5, "1e20 per cm³": 9.63, "1e21 per cm³": 4.9}, "defects_per_cm3_that_lower_it_by": {"a tenth": 2.6e+19, "half": 4.2e+20}, "with_1e20_defects_per_cm3": {"fall_at_300_K_percent": 26, "added_thermal_resistivity_at_300_K_m_K_per_kW": 27, "conductivity_at_300_K_with_part_of_the_scattering_W_per_m_K": {"the change of the bonds alone, as if the guest had no mass": 9.66}, "other_conductivities_W_per_m_K": {"along a, at 300 K": {"pure": 13.2, "with_defects": 9.78}, "along b, at 300 K": {"pure": 14.6, "with_defects": 10.6}, "across a and b, at 300 K": {"pure": 11.4, "with_defects": 8.53}, "at 200 K": {"pure": 21.7, "with_defects": 13.6}, "at 400 K": {"pure": 9.49, "with_defects": 7.6}, "at 600 K": {"pure": 6.31, "with_defects": 5.49}, "with boundaries that limit free paths to 20 nm, at 300 K": {"pure": 5.4, "with_defects": 4.2}, "with boundaries that limit free paths to 100 nm, at 300 K": {"pure": 8.4, "with_defects": 6.05}, "with boundaries that limit free paths to 1000 nm, at 300 K": {"pure": 11.3, "with_defects": 8.11}}, "below_which_half_of_the_heat_is_carried_by_relaxation_times_at_300_K": {"frequency_THz": {"pure": 2.3}, "free_path_nm": {"pure": 41}}, "mean_scattering_rates_of_phonons_at_300_K_per_ns": {"1.5 THz": {"by_the_defects": 7.0, "by_their_bonds_alone": 6.7, "in_the_pure_crystal": 40}, "2 THz": {"by_the_defects": 28, "by_their_bonds_alone": 27, "in_the_pure_crystal": 61}, "3 THz": {"by_the_defects": 130, "by_their_bonds_alone": 120, "in_the_pure_crystal": 120}, "4 THz": {"by_the_defects": 140, "by_their_bonds_alone": 150, "in_the_pure_crystal": 190}, "6 THz": {"by_the_defects": 170, "by_their_bonds_alone": 170, "in_the_pure_crystal": 330}, "8 THz": {"by_the_defects": 190, "by_their_bonds_alone": 200, "in_the_pure_crystal": 670}}}, "lowest_resonance": {"frequency_THz": 3.1}, "the_guest's_neighbours": [{"to": "1 O", "distance_Å": 1.74, "stretching_constant_eV_per_Å2": 23.6}, {"to": "1 O", "distance_Å": 1.77, "stretching_constant_eV_per_Å2": 18.5}, {"to": "1 O", "distance_Å": 1.78, "stretching_constant_eV_per_Å2": 16.4}, {"to": "1 O", "distance_Å": 2.43, "stretching_constant_eV_per_Å2": -0.9}, {"to": "1 Hf", "distance_Å": 2.46, "stretching_constant_eV_per_Å2": 18.1}], "principal_stiffnesses_against_moving_that_atom_alone_eV_per_Å2": {"As": [27.9, 35.1, 47.0]}}, "PBEsol": {"mean_conductivity_at_300_K_without_free_carriers_W_per_m_K": {"pure": 13.2, "1e17 per cm³": 13.2, "1e18 per cm³": 13.2, "1e19 per cm³": 12.6, "1e20 per cm³": 9.7, "1e21 per cm³": 4.91}, "defects_per_cm3_that_lower_it_by": {"a tenth": 2.5e+19, "half": 4.1e+20}, "with_1e20_defects_per_cm3": {"fall_at_300_K_percent": 27, "added_thermal_resistivity_at_300_K_m_K_per_kW": 27, "conductivity_at_300_K_with_part_of_the_scattering_W_per_m_K": {"the change of the bonds alone, as if the guest had no mass": 9.76}, "other_conductivities_W_per_m_K": {"along a, at 300 K": {"pure": 13.0, "with_defects": 9.62}, "along b, at 300 K": {"pure": 15.4, "with_defects": 11.1}, "across a and b, at 300 K": {"pure": 11.3, "with_defects": 8.36}, "at 200 K": {"pure": 22.2, "with_defects": 13.8}, "at 400 K": {"pure": 9.56, "with_defects": 7.62}, "at 600 K": {"pure": 6.33, "with_defects": 5.49}, "with boundaries that limit free paths to 20 nm, at 300 K": {"pure": 5.37, "with_defects": 4.16}, "with boundaries that limit free paths to 100 nm, at 300 K": {"pure": 8.44, "with_defects": 6.04}, "with boundaries that limit free paths to 1000 nm, at 300 K": {"pure": 11.4, "with_defects": 8.12}}, "below_which_half_of_the_heat_is_carried_by_relaxation_times_at_300_K": {"frequency_THz": {"pure": 2.3}, "free_path_nm": {"pure": 42}}, "mean_scattering_rates_of_phonons_at_300_K_per_ns": {"1.5 THz": {"by_the_defects": 8.1, "by_their_bonds_alone": 7.8, "in_the_pure_crystal": 40}, "2 THz": {"by_the_defects": 33, "by_their_bonds_alone": 31, "in_the_pure_crystal": 60}, "3 THz": {"by_the_defects": 130, "by_their_bonds_alone": 110, "in_the_pure_crystal": 120}, "4 THz": {"by_the_defects": 140, "by_their_bonds_alone": 140, "in_the_pure_crystal": 180}, "6 THz": {"by_the_defects": 150, "by_their_bonds_alone": 160, "in_the_pure_crystal": 320}, "8 THz": {"by_the_defects": 190, "by_their_bonds_alone": 190, "in_the_pure_crystal": 670}}}, "lowest_resonance": {"frequency_THz": 3.0}, "the_guest's_neighbours": [{"to": "1 O", "distance_Å": 1.76, "stretching_constant_eV_per_Å2": 20.4}, {"to": "1 O", "distance_Å": 1.8, "stretching_constant_eV_per_Å2": 15.5}, {"to": "1 O", "distance_Å": 1.82, "stretching_constant_eV_per_Å2": 13.1}, {"to": "1 O", "distance_Å": 2.41, "stretching_constant_eV_per_Å2": -0.6}, {"to": "1 Hf", "distance_Å": 2.46, "stretching_constant_eV_per_Å2": 17.0}], "principal_stiffnesses_against_moving_that_atom_alone_eV_per_Å2": {"As": [23.6, 29.9, 42.2]}}}, "agreement": "At 300 K, 1e20 of these defects per cm³ lower the mean conductivity by 26% in r²SCAN, 26% in HSE06 and 27% in PBEsol. So the methods agree closely on the added resistivity, whose largest value is 1.04 times the smallest. The lowest resonance is at 3.0 THz in r²SCAN, 3.1 THz in HSE06 and 3.0 THz in PBEsol.", "structure": {"host": {"cell_in_Å": {"r²SCAN": {"a": 5.09, "b": 5.158, "c": 5.266, "β": 99.473}, "HSE06": {"a": 5.091, "b": 5.147, "c": 5.263, "β": 99.523}, "PBEsol": {"a": 5.075, "b": 5.156, "c": 5.243, "β": 99.625}}, "sites_in_r²SCAN": [["Hf", "4e", 0.2237, 0.0417, 0.2922], ["O", "4e", 0.0523, 0.7422, 0.5209], ["O", "4e", 0.4295, 0.1655, 0.6568]], "starting_structure": "a measured one from the Crystallography Open Database"}, "the_guest's_place_in_r²SCAN_as_fractions_of_the_cell": [0.812, 0.542, 0.06], "nearby_atoms_in_r²SCAN_in_Å_from_the_guest_with_x_along_a_and_y_in_the_plane_of_a_and_b": [["As", 0.0, 0.0, 0.0], ["O", -0.94, 0.55, -1.36], ["O", 1.33, 1.13, -0.35], ["O", 0.8, -1.48, -0.57], ["O", -2.17, -1.02, 0.53], ["Hf", -1.2, -0.29, 2.15], ["O", -1.53, 1.59, 1.5], ["O", 0.35, -1.58, 2.25], ["O", 0.71, 1.0, 2.53], ["Hf", 2.5, -0.44, -1.55], ["Hf", 0.18, 2.28, -1.97], ["Hf", -2.86, -0.46, -1.42], ["O", 3.05, -1.07, 0.42], ["O", -1.62, -1.96, -2.06], ["Hf", 1.89, 2.58, 1.25], ["Hf", 1.96, -2.58, 1.21]]}, "notes": {"on all the methods": ["These values are for this defect alone, spread at random, with no clusters or precipitates. The higher concentrations may be far more than the crystal can dissolve.", "A charged defect comes with free carriers or with other defects that balance its charge, and their own scattering is left out, as is any heat that carriers conduct. For a shallow dopant, the free carriers can scatter more than the dopant does.", "The charge's pull on the ions is included only within the supercell. In 16 tests in r²SCAN, carrying it on to 11 Å by Coulomb's law typically raised the added resistivity by about 10% (from −4 to +21%), so it's probably a little low here, unless other charges screen that pull. The rates at the lowest frequencies typically rose by half, and at most nearly threefold, while some others fell. In 56 more tests it moved the lowest resonance by over 10% in about a tenth, and at most by a factor of two.", "Spin–orbit coupling is left out.", "In r²SCAN, the added resistivity at 1e20 per cm³ changes by 0.82% without the finest mesh of wavevectors, by relaxation times, and by 6.4% if the second neighbours' own force constants come from the strain alone.", "One of the pure crystal's shear moduli can be found from its long waves in two ways, which elasticity requires to agree. As speeds of sound, they differ by 9% in r²SCAN, probably from errors in the supercell's most distant force constants. ", "The fit of r²SCAN's third-order constants leaves 9.4% of the cubic forces unexplained, against 3 to 6% in most of our crystals, so the pure crystal's scattering is less sure.", "The pure crystal's own force constants and scattering rates were calculated once beforehand, in 731 core-hours, which the runs below leave out.", "VASP prints its BRMIX warning once in a charged cell's first, rough run, since that starts from neutral atoms' density. That one is harmless."]}, "run_times": ["r²SCAN relaxation in VASP (73 atoms): 922 s on 16 vCPUs (Intel Xeon).", "r²SCAN force constants in VASP, 4 runs (73 atoms): 1,437 to 2,895 s each on 16 vCPUs (AMD EPYC, Intel Xeon).", "the change in the force constants, and the supercell's stability, 5 runs: 1 to 3 s each on 4 vCPUs (AMD EPYC, Intel Xeon).", "r²SCAN relaxation in VASP, 2 runs (145 atoms): 1,701 to 1,837 s each on 32 vCPUs (AMD EPYC, Intel Xeon).", "r²SCAN force constants in VASP, 8 runs (145 atoms): 1,482 to 5,940 s each on 32 vCPUs (AMD EPYC, Intel Xeon).", "the T-matrix, and the Boltzmann equation in phono3py, 3 runs: 184 to 230 s each on 16 vCPUs (AMD EPYC, Intel Xeon).", "the scattering's phase shifts, for any resonances, 3 runs: 52 to 81 s each on 16 vCPUs (AMD EPYC).", "HSE06 relaxation in VASP, 2 runs (73 atoms): 834 to 1,865 s each on 16 vCPUs (AMD EPYC).", "HSE06 force constants in VASP, 11 runs (73 atoms): 1,649 to 3,141 s each on 16 vCPUs (AMD EPYC, Intel Xeon).", "PBEsol relaxation in VASP (73 atoms): 351 s on 16 vCPUs (AMD EPYC).", "PBEsol force constants in VASP (73 atoms): 1,956 s on 16 vCPUs (Intel Xeon)."]}